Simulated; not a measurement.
{"formula": "LiInS2", "space_group": "Pna2_1", "property": "an insulator's gap by self-consistent GW, the same whatever the starting functional", "method": {"name": "QSGW, starting from the crystal as relaxed in r²SCAN", "program": "VASP 6.6.1; our DFT code", "as_run": ["QSGW, by VASP on top of our DFT code's G₀W₀, on the structure that r²SCAN relaxed in our DFT code, without spin–orbit coupling or phonons. Starting from HSE06, the levels and orbitals are iterated in both G and the screening."], "by_quantity": ["band gap, least direct gap: QSGW"], "in_general": "Quasiparticle self-consistent GW iterates the levels and orbitals until they reproduce themselves, so it doesn't depend on the starting functional. Its screening lacks the attraction between electrons and holes and is too weak, so its gaps were 0.55 eV wider than measured ones on average over 154 crystals (Großmann and colleagues, 2025). Spin–orbit coupling and phonons, which both narrow gaps, are left out. Our DFT code calculates the first step and VASP the further cycles. Our own scripts extrapolate the first step in plane waves and k-points, add the cycles' change, corrected for their coarse mesh, and interpolate onto denser bands."}, "notes": ["QSGW, by VASP on top of our DFT code's G₀W₀, on the structure that r²SCAN relaxed in our DFT code, without spin–orbit coupling or phonons. Starting from HSE06, the levels and orbitals are iterated in both G and the screening."], "structure": {"cell": {"a": 6.934, "b": 8.095, "c": 6.527}, "sites": [["Li", "4a", 0.0852, 0.1242, 0], ["In", "4a", 0.0812, 0.6256, 0.0019], ["S", "4a", 0.081, 0.6279, 0.3818], ["S", "4a", 0.083, 0.1231, 0.3751]], "relaxed_in": "r²SCAN", "starting_structure": "a measured one from the Crystallography Open Database"}, "values": {"band_gap_by_QSGW_in_eV": 4.49, "least_direct_gap_by_QSGW_in_eV": 4.49}, "notes_on_the_results": {"notes": ["Band gap by QSGW: 4.49 eV, direct, at Γ.", "Between the two edge states HSE06 gives a gap of 3.32 eV, one step of GW from it gives 4.11 and QSGW gives 4.49.", "Spin–orbit coupling narrows r²SCAN's gap by 0.02 eV, which isn't included."], "on_the_method": {"caveats": ["The numerical error is about ±0.09 eV, its largest part from the first step's extrapolations."], "uncertainty_of_the_calculation": {"band gap": "0.09 eV"}}}, "run_times": {"this_calculation": ["Our DFT code, G₀W₀@HSE06 quasiparticle energies with their ground state (16 atoms, 8 k-points, 888 bands, 100 eV screening cutoff): 4.2 min on 4 vCPUs (Intel Xeon).", "Our DFT code, G₀W₀@HSE06 quasiparticle energies with their ground state (16 atoms, 16 k-points, 888 bands, 100 eV screening cutoff): 1.9 min on 16 vCPUs (AMD EPYC).", "Our DFT code, G₀W₀@r²SCAN quasiparticle energies with their ground state, 3 runs (16 atoms, 2 k-points): from 15 s (888 bands, 100 eV screening cutoff) to 1.7 min (1,835 bands, 165 eV screening cutoff) on 4 vCPUs, summing to 2.3 min.", "Our DFT code, G₀W₀@r²SCAN quasiparticle energies with their ground state (16 atoms, 2 k-points, 3,560 bands, 260 eV screening cutoff): 78 s on 16 vCPUs (AMD EPYC).", "Our DFT code, r²SCAN single point with band energies (16 atoms, 36 k-points, bands at 2 k-points): 7 s on 4 vCPUs (AMD EPYC).", "Our DFT code, r²SCAN+SOC single point with band energies (16 atoms, 36 k-points, with a search for the band edges over many further k-points): 11 s on 16 vCPUs (AMD EPYC)."]}}